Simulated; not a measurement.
{"formula": "Y3Pd2Al4", "space_group": "C2/m", "property": "electric field gradients and quadrupole couplings", "method": {"name": "r²SCAN", "program": "our DFT code", "known_error": "In our tests on 74 crystals, 83 quadrupole couplings of various elements lay typically 10% from the measured ones, and within 25% four times in five, though small ones can be far off."}, "notes": ["The gradients are for atoms at rest. Vzz is the tensor's principal value of largest size. A coupling is the size of eQVzz/h, for the isotope's tabulated quadrupole moment Q (Stone, IAEA, INDC(NDS)-0833, 2021). A site's number counts its element's sites in the structure's order.", "The gradient at Pd is what is left of large parts that cancel. In our repeats of gradients over 0.3 × 10²¹ V/m² that passed our other checks, our DFT code's and VASP's sizes differed by over a quarter at 3 of 36 sites of Pd and 12 of 55 of Pt."], "caution": "Some of these results are doubtful; see the notes after them.", "structure": {"cell": {"a": 10.717, "b": 4.442, "c": 8.558, "beta": 113.56}, "sites": [["Y", "2a", 0, 0, 0], ["Y", "4i", 0.3188, 0, 0.3574], ["Pd", "4i", 0.4069, 0, 0.7362], ["Al", "4i", 0.0189, 0, 0.3563], ["Al", "4i", 0.2622, 0, 0.9193]], "relaxed_in": "r²SCAN", "starting_structure": "a calculated one from the Alexandria database"}, "values": {"sites": {"Y1": {"Vzz_1e21_V_per_m2": -4.91, "asymmetry": 0.36}, "Y2": {"Vzz_1e21_V_per_m2": -4.93, "asymmetry": 0.61}, "Pd": {"Vzz_1e21_V_per_m2": 14.7, "asymmetry": 0.09, "isotope": "105Pd", "quadrupole_coupling_size_MHz": 234, "highest_NQR_line_MHz": 70.2}, "Al1": {"Vzz_1e21_V_per_m2": 1.98, "asymmetry": 0.18, "Vzz_axis": "at 86° to its shortest bond (to Pd)", "isotope": "27Al", "quadrupole_coupling_size_MHz": 7.01, "highest_NQR_line_MHz": 2.09}, "Al2": {"Vzz_1e21_V_per_m2": 2.32, "asymmetry": 0.48, "Vzz_axis": "at 89° to its shortest bond (to Pd)", "isotope": "27Al", "quadrupole_coupling_size_MHz": 8.24, "highest_NQR_line_MHz": 2.37}}}, "ground_state": {"method": "r²SCAN", "program": "our DFT code", "energy_above_hull_meV_per_atom": 65, "magnetic_order": "none"}, "notes_on_the_results": {"notes": ["By Löwdin's projections, Al1's p orbital along the axis of Vzz holds 0.76 electrons, and the two across it 0.87 each on average; Al2's p orbital along the axis of Vzz holds 0.71 electrons, and the two across it 0.84 each on average. These counts move charge from anions to cations, so they compare only between sites with like neighbours, and to about 0.03 electron. In our tests an imbalance of under 0.2 electron followed the gradient poorly.", "At Y1, Y2 and Pd, a coarser mesh of k-points may change the gradient by up to a quarter, or by 0.04 × 10²¹ V/m² where it is small."]}, "run_times": {"this_property": ["Our DFT code, r²SCAN single point with electric field gradients, 2 runs (9 atoms): 8 s (1,080 k-points) and 24 s (2,304 k-points) on 16 vCPUs (AMD EPYC).", "Our DFT code, r²SCAN single point (9 atoms, 480 k-points): 10 s on 16 vCPUs (AMD EPYC).", "Together these used 11 vCPU-minutes."]}}